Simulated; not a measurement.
{"formula": "BaBe2(BO3)2", "space_group": "Fddd", "property": "orbital make-up of the electronic states", "method": {"name": "r²SCAN, with Löwdin's projections of the states", "program": "our DFT code", "known_error": "In our tests on 61 crystals, our DFT code and VASP agreed within 0.05 eV on a centre and 1 point on a share nine times in ten, but another choice of orbitals often changes a share by 10 to 60% of itself, and typically moves a centre by 0.1 eV, or by 0.3 for an early metal's d and 0.7 for a metal's p."}, "notes": ["Our DFT code projects the states on free atoms' orbitals, made orthogonal by Löwdin's method, and our own script averages over energy, so counts and shares are approximate.", "A shell's centre is the mean energy of the middle 80% of its filled states, over all its element's atoms, and its marks are the means around their 10% and 90% points. Its count includes its share of the bonds, so a formally empty shell has one too.", "What a shell has below the lowest energy that is counted, as in the 2s bands of N, O and F, is left out, so its count can be short.", "Energies are from the valence-band top, and states are counted down to −12 eV, or −17 for Ba 5p. A shell may have gaps between its marks, so its centre is a mean and needn't be a level. Weight in a distant band can pull a mark far out, and the centre too.", "The shares of the highest filled and the lowest empty state are means over any states that are degenerate with them. Those within 0.3 eV can differ, since a flatter band nearby can outweigh that state.", "The empty d shell of Ba is projected on for the shares, and not for the counts.", "The d shell of Ba is wide enough to take in part of the neighbours' states, so its weight in the filled states can be too high.", "These states are calculated without spin–orbit coupling, which would split Ba 5p.", "The remaining notes are on the crystal's structure and ground state.", "The gap in r²SCAN is typically 20 to 30% too narrow, by our tests."], "caution": "Some of these results are doubtful; see the notes after them.", "structure": {"origin_choice": 2, "cell": {"a": 6.289, "b": 11.735, "c": 12.999}, "sites": [["Ba", "8a", 0.125, 0.125, 0.125], ["Be", "16g", 0.125, 0.125, 0.5326], ["B", "16f", 0.125, 0.4102, 0.125], ["O", "16f", 0.125, 0.5273, 0.125], ["O", "32h", 0.0819, 0.3521, 0.0361]], "relaxed_in": "r²SCAN", "starting_structure": "a measured one from the Crystallography Open Database"}, "values": {"filled_shells": {"Ba 5p": {"electrons_per_atom": 5.9, "centre_eV": -10.19, "lower_mark_eV": -10.3, "upper_mark_eV": -9.2}, "B 2p": {"electrons_per_atom": 1.1, "centre_eV": -4.27, "lower_mark_eV": -6.1, "upper_mark_eV": -2.3}, "O 2p": {"electrons_per_atom": 5.0, "centre_eV": -2.61, "lower_mark_eV": -6.0, "upper_mark_eV": -0.6}}, "shares_within_0.3_eV_of_the_valence_band_top_percent": {"O 2p": 95, "Ba 5d": 2, "B 2p": 1, "the rest": 3}, "shares_within_0.3_eV_of_the_conduction_band_bottom_percent": {"Ba 5d": 53, "O 2p": 4, "B 2p": 1, "the rest": 42}, "shares_of_the_highest_filled_state_percent": {"O 2p": 96, "B 2p": 1, "the rest": 3}, "shares_of_the_lowest_empty_state_percent": {"Ba 5d": 1, "the rest": 99}}, "ground_state": {"method": "r²SCAN", "program": "our DFT code", "energy_above_hull_meV_per_atom": 0, "magnetic_order": "none"}, "notes_on_the_results": {"notes": ["The highest energy at which Ba 5p holds most of the states is −10.04 eV, and the next band begins 2.40 eV above that.", "The rest of the states lies in shells that aren't named, such as most elements' outer s, or in no orbital, as between the atoms. At the conduction-band bottom it is so large that the named shells are a poor description. Most metals' empty p shells aren't projected on, so their neighbours' counts and shares take in part of that weight."]}, "run_times": {"this_property": ["Our DFT code, r²SCAN single point with density of states, 2 runs (22 atoms, 5×5×5 k-mesh, 11×11×11 k-mesh for the density of states): 24 to 27 s each on 16 vCPUs (AMD EPYC).", "Of these, the runs added for the analysis of the shells (methods run: r²SCAN) used 6.4 vCPU-minutes.", "Of these, the runs added for the analysis of the band edges (methods run: r²SCAN) used 7.2 vCPU-minutes.", "A calculation may also rest on runs that weren't added for it."]}}